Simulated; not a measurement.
{"formula": "Na2UF6", "space_group": "Immm", "property": "lattice thermal conductivity", "of": {"temperature_K": 600}, "method": {"name": "the phonons' Boltzmann equation with three-phonon, four-phonon and isotope scattering but none by spins, and wave-like tunnelling between branches, on forces from r²SCAN+U", "program": "The DFT code, phono3py 4.13 and FourPhonon 1.3, with our own scripts for the force constants", "known_error": "In our tests near 300 K, some in PBEsol, crystals that were too anharmonic for this method or had imaginary modes came out at 0.3 to 4 times the measured value."}, "notes": ["The crystal is taken as perfectly ordered, and any mixing of its elements on one kind of site, as in a solid solution, would usually lower the conductivity, and greatly if their masses differ widely.", "An element's sites are numbered in the order in which the structure lists them.", "Wavevectors q are in the reciprocal axes of the conventional cell.", "The vibrations are calculated without spin–orbit coupling, which can shift them with such heavy atoms.", "The remaining notes are on the crystal's structure and ground state.", "A real form can lie above another if it is made at high pressure or temperature. DFT can also misrank two forms, as r²SCAN puts rutile above anatase, and hcp Co above bcc.", "The ground state's moments on uranium are the spins alone, without the orbital moments that spin–orbit coupling brings. The real moments on uranium, and their order, may be quite different, or they may vanish.", "In our tests on UO₂, CeO₂ and CeF₃, the gap in r²SCAN+U was about 1 to 3 eV too narrow (against the measured gaps in Chen and Kaltsoyannis, J. Phys. Chem. C 126, 11426, 2022; Lukens et al., Chemical Science, 2023; and Itoh et al., Journal of Luminescence, 2009).", "With spin–orbit coupling a gap in r²SCAN+U is usually too narrow, so it needn't be nearer the real one than the gap without.", "r²SCAN+U can choose the wrong magnetic order, or give one to a crystal that really has none."], "caution": "Some of these results are doubtful; see the notes after them.", "values": {"conductivity_W_per_m_K": null}, "structure": {"cell": {"a": 4.044, "b": 5.514, "c": 11.193}, "sites": [["Na", "4i", 0, 0, 0.3302], ["U", "2a", 0, 0, 0], ["F", "4h", 0, 0.2709, 0.5], ["F", "8l", 0, 0.2468, 0.1552]], "relaxed_in": "r²SCAN+U (U = 1 eV on uranium)", "starting_structure": "a calculated one from the Materials Project"}, "ground_state": {"method": "r²SCAN+U", "program": "dft", "energy_above_hull_meV_per_atom": 12, "magnetic_order": "antiferromagnetic"}, "notes_on_the_results": {"notes": ["The conductivity isn't settled, since at 600 K the calculated widths of its phonons are on average 37.3% of their frequencies, counting none as over 100%, and we trust this perturbation theory only up to 8%. Without four-phonon scattering, whose calculated rates are unsure once they are so high, the mean width would be 21.3%. The fitted force constants give no imaginary phonon.", "The solution itself came to 0.95 W/(m K), as a mean over directions. That and the figures below may be far off, and count as no values. In our tests, crystals that were too anharmonic mostly came out at 0.4 to 0.9 times their measured conductivities, but CuI at 4 times. The force constants were fitted to the forces in 66 randomly displaced supercells, with Born charges found by perturbation theory with PBEsol+U, on the crystal as relaxed in that, with a U of 4 eV on uranium.", "By direction, the solution came to 1.13 W/(m K) along a, 0.89 along b and 0.84 along c.", "The forces are those of the antiferromagnetic state that was calculated, at 0 K. Its spins or orbitals then have less symmetry than the crystal, so the fit averages the force constants over their domains, and misses the harmonic forces by 0.3%. Heat that the spins carry is left out, and so is their scattering of phonons. That scattering would lower the lattice's part, above all where the spins are disordered. In our test at 300 K, MnF₂, MnO and MnTe, and NiO and Fe₂O₃ with a U, came out at 0.7 to 1.4 times their measured conductivities, but Cr₂O₃ at 3.4 times.", "The heat capacity is 2.89 MJ/(m³ K). In displacements as large as classical thermal motion's, the cubic forces are 29% of the harmonic ones. The strongest bonds set that figure, which says little of a loosely held atom. Over all the modes, most of which carry little heat, the phonons' widths are on average 37.3% of their frequencies, and would be 21.3% without four-phonon scattering. Four-phonon collisions make 36% of the scattering of those that carry the heat.", "Half of the heat is carried by phonons below 53 cm⁻¹, and nine tenths below 380, in a spectrum that reaches 512. Half is carried by free paths of over 2.2 nm, in modes that hold 1.1% of the heat capacity. Half is carried by phonons that are faster than 2.4 km/s, and half by those that live longer than 0.92 ps. These medians follow whichever modes still carry the heat, so more scattering can raise them.", "By frequency, in steps of 50 cm⁻¹ from zero, the shares of the heat are 48, 25, 5, 2, 2, 3, 2, 4 and 5%, with 4% above 450. By branch, counted from the lowest at each wavevector, the first 6 carry 10, 36, 24, 5, 1 and 1%, and the other 21 together 23%.", "These are the 8 modes with the largest shares of the heat on this mesh of 1,170 wavevectors, each with its number of equivalent wavevectors, its frequency, speed and lifetime, and their joint share: branch 2 at q = (0, 0, 1/5), ×2, 15 cm⁻¹, 2.5 km/s, 56 ps, 6.8%; branch 2 at q = (1/13, 0, 0), ×2, 16 cm⁻¹, 2.6 km/s, 26 ps, 3.5%; branch 3 at q = (1/13, 0, 1/5), ×4, 40 cm⁻¹, 4.5 km/s, 3.6 ps, 2.5%; branch 3 at q = (0, 1/9, 0), ×2, 29 cm⁻¹, 4.1 km/s, 5.5 ps, 2.1%; branch 3 at q = (1/13, 0, 0), ×2, 32 cm⁻¹, 4.9 km/s, 4.0 ps, 2.0%; branch 2 at q = (1/13, 1/9, 1/5), ×8, 30 cm⁻¹, 3.0 km/s, 3.3 ps, 2.0%; branch 2 at q = (1/13, 1/9, 0), ×4, 28 cm⁻¹, 2.9 km/s, 6.2 ps, 1.9%; branch 2 at q = (0, 1/9, 1/5), ×4, 22 cm⁻¹, 2.4 km/s, 8.3 ps, 1.8%. The modes nearest Γ also stand for the longer waves that the mesh misses, so their shares, and those of the lowest frequencies, depend on the mesh. The four-phonon rates are sampled at random, so the lifetime and share of a mode that is scattered mostly that way can be far off.", "It would be 35% higher without four-phonon scattering, the same with one isotope of each element, and the same by relaxation times, which treat every collision as resisting the flow. Tunnelling between modes gives 47% of it, or 0.45 W/(m K), which is left out of the shares of the heat above. Our own correction for the longest sound waves, which phono3py's mesh samples poorly, gives 6% of the conductivity. In grains of 100 nm, whose walls scatter every phonon, it is 0.90 W/(m K), or 95% as much. That includes 0.45 W/(m K) of tunnelling, which was calculated again with the walls' scattering added to the modes' widths. Of the heat in those grains, tunnelling aside, half is carried below 57 cm⁻¹ and nine tenths below 403, and the lowest three branches carry 67%. With tunnelling, the conductivity within such a grain is 1.08 W/(m K) along a, 0.86 along b and 0.75 along c. Tunnelling isn't calculated again for the mean values without four-phonon scattering and with one isotope of each element, but is held at 0.45 W/(m K).", "By the fitted force constants, the lowest optical mode at Γ is 106 cm⁻¹, with 99% of its kinetic energy on F (91% on F2); and the lowest mode of the waves that double the cell, at q = (1/2, 0, 1/2), is 32 cm⁻¹, with 95% of its kinetic energy on F (59% on F2 and 36% on F1). Under 40 cm⁻¹ the fit can be off by tens of cm⁻¹, and can hide a weak instability. A mode can be low because its atoms are heavy, so these shares needn't show which atom is held most loosely.", "At 600 K its phonons are strongly damped. Heat then also shifts their frequencies, which is left out, and can change the value by a third or more.", "A separate calculation of its harmonic spectrum, by frozen waves, found no imaginary mode at its own wavevectors.", "The remaining notes are on the crystal's structure and ground state.", "The crystal lies 12 meV per atom above another structure of this formula, a measured one (COD 1001038) in space group P3."]}, "run_times": {"this_property": ["Drawing of randomly displaced supercells: 2 s on 4 vCPUs (Intel Xeon).", "r²SCAN+U single point, 70 runs (spin-polarised): from 47 s (54 atoms, 4 k-points) to 13 min (90 atoms, 2×2×2 k-mesh) on 16 vCPUs, summing to 4.4 h.", "PBEsol+U single point, 4 runs (18 atoms, spin-polarised): from 15 s (3×3×3 k-mesh, light settings) to 26 s (32 k-points) on 4 vCPUs (Intel Xeon), summing to 74 s.", "PBEsol+U single point (18 atoms, 180 k-points, spin-polarised): 15 s on 16 vCPUs (Intel Xeon).", "PBEsol+U search for the lowest filling of the orbitals, 2 runs (18 atoms, 18 k-points, spin-polarised, light settings): 15 to 73 s each on 4 vCPUs (Intel Xeon).", "PBEsol+U relaxation (18 atoms, 32 k-points, spin-polarised, 6 steps): 30 s on 16 vCPUs (Intel Xeon).", "PBEsol+U single point with band energies, 2 runs (18 atoms, 180 k-points, spin-polarised): 20 s (bands at 31 k-points) and 30 s (bands at 88 k-points) on 16 vCPUs (Intel Xeon).", "PBEsol+U DFPT permittivity and Born charges with their ground state (18 atoms, 32 k-points, spin-polarised): 1.8 min on 16 vCPUs (Intel Xeon).", "phono3py and FourPhonon, phonon Boltzmann transport with three-phonon scattering and randomly sampled four-phonon processes, after a fit of force constants to given forces (9 atoms, 1,170 three-phonon q-points): 3.9 min on 16 vCPUs (Intel Xeon).", "Together these used 73 vCPU-hours."]}}